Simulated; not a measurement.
{"formula": "La3Au4In2", "space_group": "C2/m", "property": "electric field gradients and quadrupole couplings", "method": {"name": "r²SCAN", "program": "dft", "known_error": "These runs use's own PAW data, which differ from the ground state's."}, "notes": ["The gradients are for atoms at rest. Vzz is the tensor's principal value of largest size. A coupling is the size of eQVzz/h, for the isotope's tabulated quadrupole moment Q (Stone, IAEA, INDC(NDS)-0833, 2021). A site's number counts its element's sites in the structure's order.", "Spin–orbit coupling is left out, which can move the gradients at and beside Au and In. In our tests it moved some heavy elements' by next to nothing, and Bi's in Bi₂Se₃ by over half."], "caution": "Some of these results are doubtful; see the notes after them.", "structure": {"cell": {"a": 11.553, "b": 4.753, "c": 9.146, "beta": 115.5}, "sites": [["La", "2a", 0, 0, 0], ["La", "4i", 0.3572, 0, 0.3113], ["Au", "4i", 0.0782, 0, 0.4102], ["Au", "4i", 0.2806, 0, 0.9386], ["In", "4i", 0.3477, 0, 0.6794]], "relaxed_in": "r²SCAN", "starting_structure": "a calculated one from the Alexandria database"}, "values": {"sites": {"La1": {"Vzz_1e21_V_per_m2": -3.03, "asymmetry": 0.64, "isotope": "139La", "quadrupole_coupling_size_MHz": 15.1, "highest_NQR_line_MHz": 3.09}, "La2": {"Vzz_1e21_V_per_m2": -6.12, "asymmetry": 1.0, "isotope": "139La", "quadrupole_coupling_size_MHz": 30.5, "highest_NQR_line_MHz": 5.83}, "Au1": {"Vzz_1e21_V_per_m2": 22.0, "asymmetry": 0.21, "Vzz_axis": "towards a neighbouring In", "isotope": "197Au", "quadrupole_coupling_size_MHz": 291, "highest_NQR_line_MHz": 146}, "Au2": {"Vzz_1e21_V_per_m2": 41.8, "asymmetry": 0.15, "Vzz_axis": "at 82° to its shortest bond (to In)", "isotope": "197Au", "quadrupole_coupling_size_MHz": 552, "highest_NQR_line_MHz": 277}, "In": {"Vzz_1e21_V_per_m2": 13.7, "asymmetry": 0.36, "isotope": "115In", "quadrupole_coupling_size_MHz": 256, "highest_NQR_line_MHz": 42.2}}}, "ground_state": {"method": "r²SCAN", "program": "dft", "energy_above_hull_meV_per_atom": 22, "magnetic_order": "none"}, "notes_on_the_results": {"notes": ["By Löwdin's projections in the DFT code, Au1's d orbitals hold 9.59 electrons, and dxy + dx²−y² − (dxz + dyz)/2 − dz² is −0.02, with z along the axis of Vzz; Au2's d orbitals hold 9.60 electrons, and dxy + dx²−y² − (dxz + dyz)/2 − dz² is −0.02, with z along the axis of Vzz. These counts move charge from anions to cations, so they compare only between sites with like neighbours, and to about 0.03 electron. A positive imbalance makes Vzz more positive, but uneven p orbitals, which aren't counted, often outweigh it.", "The gradient at Au1 and Au2 is less sure than the known error says. Those of linear gold(I) were 11 to 38% too small, and those of square-planar gold(III) up to 1.9 mm/s off, most of all where the measured one is near zero.", "At La1, La2 and In, a coarser mesh of k-points may change the gradient by up to a quarter, or by 0.04 × 10²¹ V/m² where it is small.", "Where the asymmetry is near 1, Vzz's sign and axis say little."]}, "run_times": {"this_property": ["r²SCAN single point with electric field gradients (9 atoms, 1,920 k-points): 2.5 min on 16 vCPUs (Intel Xeon).", "r²SCAN single point with electric field gradients on a coarser k-mesh as a check (9 atoms, 864 k-points): 3.4 min on 4 vCPUs (Intel Xeon).", "r²SCAN single point (9 atoms, 432 k-points): 19 s on 16 vCPUs (AMD EPYC).", "Together these used 59 vCPU-minutes."]}}